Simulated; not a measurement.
{"formula": "BaAlIrO6", "space_group": "P312", "property": "effective masses", "method": {"name": "r²SCAN without spin–orbit coupling or phonons, as the bare bands' conductivity masses, averaged over each edge's carriers at 300 K", "program": "The DFT code and BoltzTraP2 26.3.1"}, "notes": ["A carrier's mass is the harmonic mean over directions.", "The distance to the next band is the least at one k-point, among the states within 0.1 eV of the edge.", "The masses are averaged over magnetic domains.", "Spin–orbit coupling on its heavy atoms can change the masses markedly.", "The moments are held in their order, which a real crystal may have lost at 300 K. Another order, even of nearly the same energy, can halve or double a heavy mass.", "The remaining notes are on the crystal's structure and ground state.", "The ground state's two gaps alone don't show whether spin–orbit coupling has inverted the bands.", "The magnetic orders were compared without spin–orbit coupling, which is strong on Ir, and can change which is lowest.", "r²SCAN can choose the wrong magnetic order, or give one to a crystal that really has none."], "caution": "Some of these results are doubtful; see the notes after them.", "values": {"electron_mass_mₑ": 3.9, "electron_masses_by_direction_mₑ": {"in the ab plane": 3.5, "along c": 4.9}, "electron_density_of_states_mass_mₑ": 5.5, "effective_density_of_conduction_states_at_300_K_per_cm3": 3.2e+20, "distance_to_the_next_conduction_band_of_its_spin_eV": 0.34, "hole_mass_mₑ": 3.9, "hole_masses_by_direction_mₑ": {"in the ab plane": 3.4, "along c": 5.7}, "hole_density_of_states_mass_mₑ": 5.5, "effective_density_of_valence_states_at_300_K_per_cm3": 3.2e+20, "distance_to_the_next_valence_band_of_its_spin_eV": 0.33}, "structure": {"cell": {"a": 5.081, "c": 5.749}, "sites": [["Ba", "1a", 0, 0, 0], ["Al", "1d", "1/3", "2/3", 0.5], ["Ir", "1f", "2/3", "1/3", 0.5], ["O", "6l", -0.0004, 0.3913, 0.6861]], "relaxed_in": "r²SCAN", "starting_structure": "a calculated one from the Alexandria database"}, "ground_state": {"method": "r²SCAN", "program": "dft", "energy_above_hull_meV_per_atom": 80, "magnetic_order": "antiferromagnetic"}, "notes_on_the_results": {"notes": ["The gap of these bands, 0.16 eV, is well under HSE06's, 1.27, but HSE06 can overstate the gaps of such compounds, so either may be the nearer.", "The real crystal may be a metal, without these band edges.", "The magnetic cell is twice as large as the crystal's primitive cell. That folds the bands, so the next band can be the same one, brought from another wavevector.", "The remaining notes are on the crystal's structure and ground state.", "In its magnetic order, a distortion strains the crystal by up to 2.3% and shifts atoms by up to 0.05 Å, which is averaged out in the structure that is given.", "Without a U, the gap in r²SCAN of a compound with moments on an open d shell can be several times too narrow."], "on_the_method": {"known_error": "We have no test on magnets or on bands as narrow as its electrons' and holes', whose masses depend strongly on the functional, and whose real carriers often hop as small polarons."}}, "run_times": {"this_property": ["r²SCAN single point with band energies, 6 runs (18 atoms, 500 k-points, spin-polarised): from 46 s to 2.5 min (both of those: bands at 320 k-points) on 16 vCPUs, summing to 8.3 min.", "BoltzTraP2, band interpolation and Boltzmann transport (18 atoms, 8 bands, 527 irreducible k-points): 7 s on 4 vCPUs (AMD EPYC).", "Together these used 2.2 vCPU-hours."]}}